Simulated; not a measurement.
{"material": "amorphous Pr₂Zr₂O₇ on 4H-SiC", "family": "amorphous insulators on GaN and silicon carbide", "design": {"channel": "4H-SiC", "host": "Zr", "guest": "Pr", "share": 0.5, "nitrogen": 0}, "what": "one periodic stack of amorphous Pr₂Zr₂O₇ and 4H-SiC(0001), with two interfaces", "formula": "Pr16Zr16C120H24O68Si120", "method": "Quenched from the melt with the learned potential PET-MAD, and partly relaxed in r²SCAN (our DFT code) with the channel's inner planes held. The barriers use this stack's line-up, HSE06 edges for the channel, and dielectric-dependent PBE0 edges for the vibrating glass. The channel is two mirrored halves, whose backs are capped with hydrogen and face each other across a gap.", "check_against_measurements": {"summary": "Barriers for holes were compared with 18 photoemission values from three groups, mostly of simple oxides on GaN. A change of insulator within one group's values was 0.63 eV off, against 1.03 eV for predicting no change, but among the metal oxides alone it was hardly better than predicting no change. Barriers for electrons failed the same check (1.6 eV off, no better than no change), and oxynitrides, the interface's own dipole and the other properties are unchecked.", "properties": {"barrier for holes": {"bar": "missed, with an error in a change of 0.63 eV, where 0.5 was allowed and predicting no change gives 1.03", "least_change_taken_as_resolved": "0.65 eV"}}, "failed": {"barrier for electrons": "an error in a change of 1.63 eV, against a bar of 0.50 and 1.60 for predicting no change"}}, "known_limit": "Against 12 measured cases on GaN and SiC, ten of this method's conduction edges were within about 0.8 eV, as often high as low. MgO's was about 3 eV too low, and that of an oxide of Al and Ti 1.5 eV too high. So a change in the barrier for electrons between insulators was no better than predicting none. Where our DFT code holds a lanthanide's 4f shell in the core, it uses pslibrary's PAW files with an added f projector. That projector was set by agreement with VASP, so a repeat in VASP isn't wholly independent.", "caveats": ["The learned potential treated Pr as La. DFT has Pr with its 4f shell in the core, so the edges leave out any 4f levels.", "By our own rule, a cell is partly crystallised if its cations' strongest Bragg peak is over half a perfect crystal's. Glassy ones have 0.15 to 0.4 of it, and some lie between.", "The hybrid's gaps of these glasses can miss those of real films by about 2 eV either way. Silica's is 9.9 eV against a measured 8.9 (Afanas'ev and Stesmans, 2000), and MgO's barriers on GaN are 2.3 eV for holes and 0.1 for electrons, against a measured 1.2 and 2.8 (Supardan and colleagues, 2019)."], "quench_ps": 13.8, "partly_crystallised": false, "strongest_bragg_peak_of_the_cations": 0.345, "barriers_ev": {"electrons": 0.307, "holes": 2.115}, "r2scan_gap_at_one_k_point_ev": 1.068, "largest_force_left_ev_angstrom": 0.188, "structure_from_learned_potential": {"lattice_angstrom": [[9.228, 5.328, 0.0], [-9.228, 5.328, 0.0], [0.0, 0.0, 45.186]], "sites_fractional": [["Si", 0.0004, 0.4987, 0.6083], ["Si", 0.1631, 0.8366, 0.607], ["Si", 0.9984, 0.0064, 0.6076], ["Si", 0.1699, 0.3354, 0.6072], ["Si", 0.339, 0.6629, 0.6073], ["Si", 0.3262, 0.1632, 0.6052], ["Si", 0.5009, 0.495, 0.6069], ["Si", 0.6671, 0.8325, 0.6082], ["Si", 0.4956, 0.9992, 0.6072], ["Si", 0.6681, 0.3333, 0.6057], ["Si", 0.8343, 0.6667, 0.6082], ["Si", 0.8257, 0.1612, 0.608], ["C", 0.1689, 0.667, 0.5949], ["C", 0.3312, 0.9979, 0.5924], ["C", 0.1634, 0.1684, 0.5919], ["C", 0.3357, 0.4985, 0.5924], ["C", 0.5006, 0.8335, 0.5939], ["C", 0.4995, 0.3301, 0.5924], ["C", 0.6668, 0.6657, 0.5942], ["C", 0.8297, 0.9989, 0.5932], ["C", 0.6635, 0.1642, 0.593], ["C", 0.8358, 0.5014, 0.5931], ["C", 0.9971, 0.8359, 0.5935], ["C", 0.9974, 0.3303, 0.5947], ["Si", 0.167, 0.6666, 0.5517], ["Si", 0.3331, 0.9993, 0.5507], ["Si", 0.1657, 0.167, 0.5506], ["Si", 0.3337, 0.4996, 0.5508], ["Si", 0.5002, 0.8335, 0.5513], ["Si", 0.4999, 0.3329, 0.5507], ["Si", 0.6669, 0.6668, 0.5515], ["Si", 0.8326, 0.9998, 0.5512], ["Si", 0.666, 0.1659, 0.5509], ["Si", 0.8342, 0.5007, 0.5511], ["Si", 0.9992, 0.8339, 0.5513], ["Si", 0.9992, 0.3325, 0.5516], ["C", 0.1667, 0.5, 0.5369], ["C", 0.3333, 0.8333, 0.5369], ["C", 0.1667, 1.0, 0.5369], ["C", 0.3333, 0.3333, 0.5369], ["C", 0.5, 0.6667, 0.5369], ["C", 0.5, 0.1667, 0.5369], ["C", 0.6667, 0.5, 0.5369], ["C", 0.8333, 0.8333, 0.5369], ["C", 0.6667, 1.0, 0.5369], ["C", 0.8333, 0.3333, 0.5369], ["C", 0.0, 0.6667, 0.5369], ["C", 0.0, 0.1667, 0.5369], ["Si", 0.1667, 0.5, 0.495], ["Si", 0.3333, 0.8333, 0.495], ["Si", 0.1667, 1.0, 0.495], ["Si", 0.3333, 0.3333, 0.495], ["Si", 0.5, 0.6667, 0.495], ["Si", 0.5, 0.1667, 0.495], ["Si", 0.6667, 0.5, 0.495], ["Si", 0.8333, 0.8333, 0.495], ["Si", 0.6667, 1.0, 0.495], ["Si", 0.8333, 0.3333, 0.495], ["Si", 0.0, 0.6667, 0.495], ["Si", 0.0, 0.1667, 0.495], ["C", 0.1667, 0.6667, 0.4811], ["C", 0.3333, 0.0, 0.4811], ["C", 0.1667, 0.1667, 0.4811], ["C", 0.3333, 0.5, 0.4811], ["C", 0.5, 0.8333, 0.4811], ["C", 0.5, 0.3333, 0.4811], ["C", 0.6667, 0.6667, 0.4811], ["C", 0.8333, 0.0, 0.4811], ["C", 0.6667, 0.1667, 0.4811], ["C", 0.8333, 0.5, 0.4811], ["C", 0.0, 0.8333, 0.4811], ["C", 0.0, 0.3333, 0.4811], ["Si", 0.1667, 0.6667, 0.4393], ["Si", 0.3333, 0.0, 0.4393], ["Si", 0.1667, 0.1667, 0.4393], ["Si", 0.3333, 0.5, 0.4393], ["Si", 0.5, 0.8333, 0.4393], ["Si", 0.5, 0.3333, 0.4393], ["Si", 0.6667, 0.6667, 0.4393], ["Si", 0.8333, 0.0, 0.4393], ["Si", 0.6667, 0.1667, 0.4393], ["Si", 0.8333, 0.5, 0.4393], ["Si", 0.0, 0.8333, 0.4393], ["Si", 0.0, 0.3333, 0.4393], ["C", 1.0, 0.5, 0.4255], ["C", 0.1667, 0.8333, 0.4255], ["C", 0.0, 0.0, 0.4255], ["C", 0.1667, 0.3333, 0.4255], ["C", 0.3333, 0.6667, 0.4255], ["C", 0.3333, 0.1667, 0.4255], ["C", 0.5, 0.5, 0.4255], ["C", 0.6667, 0.8333, 0.4255], ["C", 0.5, 1.0, 0.4255], ["C", 0.6667, 0.3333, 0.4255], ["C", 0.8333, 0.6667, 0.4255], ["C", 0.8333, 0.1667, 0.4255], ["Si", 1.0, 0.5, 0.3836], ["Si", 0.1667, 0.8333, 0.3836], ["Si", 0.0, 0.0, 0.3836], ["Si", 0.1667, 0.3333, 0.3836], ["Si", 0.3333, 0.6667, 0.3836], ["Si", 0.3333, 0.1667, 0.3836], ["Si", 0.5, 0.5, 0.3836], ["Si", 0.6667, 0.8333, 0.3836], ["Si", 0.5, 1.0, 0.3836], ["Si", 0.6667, 0.3333, 0.3836], ["Si", 0.8333, 0.6667, 0.3836], ["Si", 0.8333, 0.1667, 0.3836], ["C", 0.1667, 0.6667, 0.3696], ["C", 0.3333, 0.0, 0.3696], ["C", 0.1667, 0.1667, 0.3696], ["C", 0.3333, 0.5, 0.3696], ["C", 0.5, 0.8333, 0.3696], ["C", 0.5, 0.3333, 0.3696], ["C", 0.6667, 0.6667, 0.3696], ["C", 0.8333, 0.0, 0.3696], ["C", 0.6667, 0.1667, 0.3696], ["C", 0.8333, 0.5, 0.3696], ["C", 0.0, 0.8333, 0.3696], ["C", 0.0, 0.3333, 0.3696], ["H", 0.1667, 0.6667, 0.346], ["H", 0.3333, 0.0, 0.346], ["H", 0.1667, 0.1667, 0.346], ["H", 0.3333, 0.5, 0.346], ["H", 0.5, 0.8333, 0.346], ["H", 0.5, 0.3333, 0.346], ["H", 0.6667, 0.6667, 0.346], ["H", 0.8333, 0.0, 0.346], ["H", 0.6667, 0.1667, 0.346], ["H", 0.8333, 0.5, 0.346], ["H", 0.0, 0.8333, 0.346], ["H", 0.0, 0.3333, 0.346], ["Si", 0.0036, 0.5101, 0.0006], ["Si", 0.1728, 0.8403, 0.9981], ["Si", 0.0046, 0.0049, 0.9986], ["Si", 0.1677, 0.3366, 0.0006], ["Si", 0.3367, 0.6714, 0.9984], ["Si", 0.3373, 0.1721, 0.9985], ["Si", 0.5029, 0.503, 0.0001], ["Si", 0.6724, 0.836, 0.9988], ["Si", 0.5007, 0.0026, 0.999], ["Si", 0.6711, 0.3367, 0.9995], ["Si", 0.8341, 0.6692, 0.003], ["Si", 0.8321, 0.1663, 0.0006], ["C", 0.171, 0.6736, 0.0133], ["C", 0.3353, 0.0045, 0.0134], ["C", 0.1696, 0.1704, 0.0135], ["C", 0.3348, 0.5032, 0.0135], ["C", 0.5041, 0.8367, 0.013], ["C", 0.5035, 0.3362, 0.0136], ["C", 0.6681, 0.6693, 0.0147], ["C", 0.8374, 0.0026, 0.0136], ["C", 0.6672, 0.1682, 0.0137], ["C", 0.8356, 0.5032, 0.0146], ["C", 0.0043, 0.8375, 0.0131], ["C", 0.0002, 0.338, 0.0136], ["Si", 0.168, 0.6684, 0.0553], ["Si", 0.3336, 0.0007, 0.0552], ["Si", 0.1672, 0.1672, 0.0553], ["Si", 0.3335, 0.5006, 0.0554], ["Si", 0.5007, 0.834, 0.055], ["Si", 0.5002, 0.3333, 0.0553], ["Si", 0.6668, 0.667, 0.0561], ["Si", 0.8339, 0.0003, 0.0554], ["Si", 0.6662, 0.1664, 0.0555], ["Si", 0.8334, 0.5004, 0.0562], ["Si", 0.0008, 0.8341, 0.0555], ["Si", 0.0001, 0.3341, 0.0556], ["C", 0.1667, 0.5, 0.0695], ["C", 0.3333, 0.8333, 0.0695], ["C", 0.1667, 1.0, 0.0695], ["C", 0.3333, 0.3333, 0.0695], ["C", 0.5, 0.6667, 0.0695], ["C", 0.5, 0.1667, 0.0695], ["C", 0.6667, 0.5, 0.0695], ["C", 0.8333, 0.8333, 0.0695], ["C", 0.6667, 1.0, 0.0695], ["C", 0.8333, 0.3333, 0.0695], ["C", 0.0, 0.6667, 0.0695], ["C", 0.0, 0.1667, 0.0695], ["Si", 0.1667, 0.5, 0.1114], ["Si", 0.3333, 0.8333, 0.1114], ["Si", 0.1667, 1.0, 0.1114], ["Si", 0.3333, 0.3333, 0.1114], ["Si", 0.5, 0.6667, 0.1114], ["Si", 0.5, 0.1667, 0.1114], ["Si", 0.6667, 0.5, 0.1114], ["Si", 0.8333, 0.8333, 0.1114], ["Si", 0.6667, 1.0, 0.1114], ["Si", 0.8333, 0.3333, 0.1114], ["Si", 0.0, 0.6667, 0.1114], ["Si", 0.0, 0.1667, 0.1114], ["C", 0.1667, 0.6667, 0.1254], ["C", 0.3333, 0.0, 0.1254], ["C", 0.1667, 0.1667, 0.1254], ["C", 0.3333, 0.5, 0.1254], ["C", 0.5, 0.8333, 0.1254], ["C", 0.5, 0.3333, 0.1254], ["C", 0.6667, 0.6667, 0.1254], ["C", 0.8333, 0.0, 0.1254], ["C", 0.6667, 0.1667, 0.1254], ["C", 0.8333, 0.5, 0.1254], ["C", 0.0, 0.8333, 0.1254], ["C", 0.0, 0.3333, 0.1254], ["Si", 0.1667, 0.6667, 0.1672], ["Si", 0.3333, 0.0, 0.1672], ["Si", 0.1667, 0.1667, 0.1672], ["Si", 0.3333, 0.5, 0.1672], ["Si", 0.5, 0.8333, 0.1672], ["Si", 0.5, 0.3333, 0.1672], ["Si", 0.6667, 0.6667, 0.1672], ["Si", 0.8333, 0.0, 0.1672], ["Si", 0.6667, 0.1667, 0.1672], ["Si", 0.8333, 0.5, 0.1672], ["Si", 0.0, 0.8333, 0.1672], ["Si", 0.0, 0.3333, 0.1672], ["C", 1.0, 0.5, 0.181], ["C", 0.1667, 0.8333, 0.181], ["C", 0.0, 0.0, 0.181], ["C", 0.1667, 0.3333, 0.181], ["C", 0.3333, 0.6667, 0.181], ["C", 0.3333, 0.1667, 0.181], ["C", 0.5, 0.5, 0.181], ["C", 0.6667, 0.8333, 0.181], ["C", 0.5, 1.0, 0.181], ["C", 0.6667, 0.3333, 0.181], ["C", 0.8333, 0.6667, 0.181], ["C", 0.8333, 0.1667, 0.181], ["Si", 1.0, 0.5, 0.2229], ["Si", 0.1667, 0.8333, 0.2229], ["Si", 0.0, 0.0, 0.2229], ["Si", 0.1667, 0.3333, 0.2229], ["Si", 0.3333, 0.6667, 0.2229], ["Si", 0.3333, 0.1667, 0.2229], ["Si", 0.5, 0.5, 0.2229], ["Si", 0.6667, 0.8333, 0.2229], ["Si", 0.5, 1.0, 0.2229], ["Si", 0.6667, 0.3333, 0.2229], ["Si", 0.8333, 0.6667, 0.2229], ["Si", 0.8333, 0.1667, 0.2229], ["C", 0.1667, 0.6667, 0.2368], ["C", 0.3333, 0.0, 0.2368], ["C", 0.1667, 0.1667, 0.2368], ["C", 0.3333, 0.5, 0.2368], ["C", 0.5, 0.8333, 0.2368], ["C", 0.5, 0.3333, 0.2368], ["C", 0.6667, 0.6667, 0.2368], ["C", 0.8333, 0.0, 0.2368], ["C", 0.6667, 0.1667, 0.2368], ["C", 0.8333, 0.5, 0.2368], ["C", 0.0, 0.8333, 0.2368], ["C", 0.0, 0.3333, 0.2368], ["H", 0.1667, 0.6667, 0.2605], ["H", 0.3333, 0.0, 0.2605], ["H", 0.1667, 0.1667, 0.2605], ["H", 0.3333, 0.5, 0.2605], ["H", 0.5, 0.8333, 0.2605], ["H", 0.5, 0.3333, 0.2605], ["H", 0.6667, 0.6667, 0.2605], ["H", 0.8333, 0.0, 0.2605], ["H", 0.6667, 0.1667, 0.2605], ["H", 0.8333, 0.5, 0.2605], ["H", 0.0, 0.8333, 0.2605], ["H", 0.0, 0.3333, 0.2605], ["Zr", 0.2313, 0.1584, 0.7324], ["O", 0.6588, 0.4371, 0.6988], ["Zr", 0.3949, 0.6677, 0.7354], ["O", 0.4645, 0.8792, 0.9038], ["O", 0.3875, 0.3383, 0.7538], ["O", 0.251, 0.5366, 0.7665], ["Pr", 0.0417, 0.8713, 0.7881], ["O", 0.9779, 0.9846, 0.9014], ["O", 0.6782, 0.3375, 0.6421], ["O", 0.2197, 0.512, 0.7017], ["Zr", 0.8285, 0.4928, 0.6723], ["Zr", 0.7073, 0.6087, 0.8647], ["O", 0.0544, 0.2945, 0.8278], ["O", 0.8351, 0.1695, 0.9642], ["Pr", 0.2754, 0.3327, 0.7962], ["Pr", 0.9997, 0.242, 0.679], ["O", 0.8392, 0.6612, 0.6448], ["O", 0.3736, 0.5648, 0.8214], ["O", 0.8727, 0.3572, 0.7027], ["Zr", 0.3675, 0.9442, 0.7334], ["O", 0.2229, 0.7344, 0.7267], ["Zr", 0.5661, 0.9362, 0.8625], ["O", 0.0025, 0.5165, 0.9641], ["Pr", 0.8686, 0.3154, 0.808], ["O", 0.5055, 0.6052, 0.7082], ["O", 0.3998, 0.1977, 0.8158], ["Pr", 0.6525, 0.5493, 0.7419], ["O", 0.1647, 0.8422, 0.9009], ["O", 0.2969, 0.0284, 0.7652], ["O", 0.3393, 0.675, 0.9628], ["Zr", 0.4048, 0.2009, 0.8606], ["O", 0.3077, 0.2975, 0.6954], ["O", 0.8774, 0.7882, 0.7481], ["O", 0.0151, 0.0043, 0.9628], ["O", 0.9062, 0.641, 0.8683], ["O", 0.2436, 0.0003, 0.7065], ["O", 0.4932, 0.8574, 0.8212], ["O", 0.7506, 0.1055, 0.8549], ["O", 0.4382, 0.0297, 0.8516], ["O", 0.9932, 0.0241, 0.6436], ["Zr", 0.6289, 0.9636, 0.6717], ["O", 0.6206, 0.134, 0.7801], ["O", 0.3542, 0.6509, 0.6438], ["O", 0.6673, 0.8394, 0.6452], ["O", 0.3051, 0.1493, 0.6403], ["O", 0.4945, 0.0006, 0.6448], ["Pr", 0.2255, 0.4501, 0.8682], ["O", 0.0411, 0.3148, 0.905], ["O", 0.3935, 0.8374, 0.7696], ["O", 0.367, 0.4463, 0.9076], ["O", 0.5679, 0.7119, 0.765], ["Zr", 0.3495, 0.9479, 0.929], ["O", 0.0007, 0.4981, 0.6452], ["Pr", 0.8471, 0.9938, 0.7506], ["Zr", 0.2607, 0.6674, 0.8044], ["O", 0.2267, 0.2163, 0.8651], ["O", 0.3406, 0.1809, 0.9625], ["Pr", 0.4703, 0.2206, 0.6737], ["O", 0.7023, 0.6331, 0.9104], ["O", 0.6467, 0.7829, 0.8609], ["Pr", 0.9489, 0.0523, 0.8534], ["O", 0.4989, 0.4803, 0.6432], ["Pr", 0.5098, 0.6911, 0.9292], ["Zr", 0.115, 0.78, 0.8587], ["O", 0.9022, 0.2496, 0.7607], ["O", 0.9813, 0.6555, 0.6964], ["O", 0.1838, 0.3513, 0.6436], ["O", 0.2249, 0.8423, 0.8139], ["O", 0.0443, 0.9061, 0.8388], ["Pr", 0.0303, 0.5236, 0.7408], ["O", 0.1778, 0.8506, 0.9616], ["O", 0.5356, 0.1265, 0.7161], ["O", 0.6767, 0.6069, 0.8199], ["O", 0.4885, 0.0023, 0.9631], ["O", 0.3893, 0.1333, 0.9066], ["O", 0.6865, 0.3477, 0.964], ["Pr", 0.0032, 0.8808, 0.6792], ["O", 0.803, 0.1437, 0.6449], ["O", 0.191, 0.6409, 0.8508], ["O", 0.76, 0.0623, 0.7067], ["Pr", 0.9419, 0.7997, 0.9305], ["O", 0.8125, 0.9223, 0.8038], ["Zr", 0.4312, 0.0245, 0.8023], ["Zr", 0.7265, 0.2367, 0.7369], ["Pr", 0.5535, 0.3791, 0.929], ["O", 0.5795, 0.3917, 0.8712], ["O", 0.6844, 0.8264, 0.9635], ["Pr", 0.1782, 0.183, 0.9234], ["O", 0.0315, 0.083, 0.7119], ["O", 0.7756, 0.421, 0.7571], ["O", 0.0416, 0.558, 0.7946], ["O", 0.0986, 0.11, 0.7701], ["O", 0.5092, 0.5106, 0.9645], ["O", 0.1506, 0.3318, 0.9639], ["Pr", 0.2149, 0.7116, 0.6732], ["Zr", 0.9855, 0.3421, 0.9445], ["O", 0.1535, 0.844, 0.6432], ["Zr", 0.3673, 0.4861, 0.6743], ["Zr", 0.6134, 0.7487, 0.8097], ["O", 0.4663, 0.846, 0.703]]}, "structure_after_r2scan": {"lattice_angstrom": [[9.228, 5.328, 0.0], [-9.228, 5.328, 0.0], [0.0, 0.0, 45.186]], "sites_fractional": [["Si", 0.0004, 0.4971, 0.6078], ["Si", 0.1648, 0.8337, 0.6069], ["Si", 0.9974, 0.0029, 0.6075], ["Si", 0.1685, 0.3324, 0.6068], ["Si", 0.3374, 0.6599, 0.6072], ["Si", 0.3251, 0.1603, 0.6049], ["Si", 0.4997, 0.4926, 0.6068], ["Si", 0.6651, 0.8315, 0.6082], ["Si", 0.4953, 0.9975, 0.607], ["Si", 0.6664, 0.3308, 0.6058], ["Si", 0.8336, 0.6639, 0.6087], ["Si", 0.8263, 0.1602, 0.6082], ["C", 0.1684, 0.6647, 0.5945], ["C", 0.331, 0.9959, 0.5921], ["C", 0.1622, 0.1656, 0.5918], ["C", 0.3349, 0.4961, 0.5923], ["C", 0.499, 0.8313, 0.5937], ["C", 0.4986, 0.3283, 0.5923], ["C", 0.6664, 0.6643, 0.5947], ["C", 0.8295, 0.9972, 0.5932], ["C", 0.6636, 0.163, 0.5931], ["C", 0.8345, 0.4992, 0.5932], ["C", 0.9974, 0.8331, 0.5939], ["C", 0.9971, 0.3289, 0.5944], ["Si", 0.1672, 0.6663, 0.5516], ["Si", 0.3331, 0.9989, 0.5507], ["Si", 0.1653, 0.1665, 0.5506], ["Si", 0.3336, 0.4991, 0.5508], ["Si", 0.4998, 0.8331, 0.5513], ["Si", 0.4997, 0.3325, 0.5508], ["Si", 0.6669, 0.6666, 0.5517], ["Si", 0.8325, 0.9995, 0.5513], ["Si", 0.666, 0.1657, 0.551], ["Si", 0.8338, 0.5003, 0.5512], ["Si", 0.9992, 0.8334, 0.5515], ["Si", 0.999, 0.332, 0.5516], ["C", 0.1667, 0.5, 0.5369], ["C", 0.3333, 0.8333, 0.5369], ["C", 0.1667, 1.0, 0.5369], ["C", 0.3333, 0.3333, 0.5369], ["C", 0.5, 0.6667, 0.5369], ["C", 0.5, 0.1667, 0.5369], ["C", 0.6667, 0.5, 0.5369], ["C", 0.8333, 0.8333, 0.5369], ["C", 0.6667, 1.0, 0.5369], ["C", 0.8333, 0.3333, 0.5369], ["C", 0.0, 0.6667, 0.5369], ["C", 0.0, 0.1667, 0.5369], ["Si", 0.1667, 0.5, 0.495], ["Si", 0.3333, 0.8333, 0.495], ["Si", 0.1667, 1.0, 0.495], ["Si", 0.3333, 0.3333, 0.495], ["Si", 0.5, 0.6667, 0.495], ["Si", 0.5, 0.1667, 0.495], ["Si", 0.6667, 0.5, 0.495], ["Si", 0.8333, 0.8333, 0.495], ["Si", 0.6667, 1.0, 0.495], ["Si", 0.8333, 0.3333, 0.495], ["Si", 0.0, 0.6667, 0.495], ["Si", 0.0, 0.1667, 0.495], ["C", 0.1667, 0.6667, 0.4811], ["C", 0.3333, 0.0, 0.4811], ["C", 0.1667, 0.1667, 0.4811], ["C", 0.3333, 0.5, 0.4811], ["C", 0.5, 0.8333, 0.4811], ["C", 0.5, 0.3333, 0.4811], ["C", 0.6667, 0.6667, 0.4811], ["C", 0.8333, 0.0, 0.4811], ["C", 0.6667, 0.1667, 0.4811], ["C", 0.8333, 0.5, 0.4811], ["C", 0.0, 0.8333, 0.4811], ["C", 0.0, 0.3333, 0.4811], ["Si", 0.1667, 0.6667, 0.4393], ["Si", 0.3333, 0.0, 0.4393], ["Si", 0.1667, 0.1667, 0.4393], ["Si", 0.3333, 0.5, 0.4393], ["Si", 0.5, 0.8333, 0.4393], ["Si", 0.5, 0.3333, 0.4393], ["Si", 0.6667, 0.6667, 0.4393], ["Si", 0.8333, 0.0, 0.4393], ["Si", 0.6667, 0.1667, 0.4393], ["Si", 0.8333, 0.5, 0.4393], ["Si", 0.0, 0.8333, 0.4393], ["Si", 0.0, 0.3333, 0.4393], ["C", 1.0, 0.5, 0.4255], ["C", 0.1667, 0.8333, 0.4255], ["C", 0.0, 0.0, 0.4255], ["C", 0.1667, 0.3333, 0.4255], ["C", 0.3333, 0.6667, 0.4255], ["C", 0.3333, 0.1667, 0.4255], ["C", 0.5, 0.5, 0.4255], ["C", 0.6667, 0.8333, 0.4255], ["C", 0.5, 1.0, 0.4255], ["C", 0.6667, 0.3333, 0.4255], ["C", 0.8333, 0.6667, 0.4255], ["C", 0.8333, 0.1667, 0.4255], ["Si", 1.0, 0.5, 0.3836], ["Si", 0.1667, 0.8333, 0.3836], ["Si", 0.0, 0.0, 0.3836], ["Si", 0.1667, 0.3333, 0.3836], ["Si", 0.3333, 0.6667, 0.3836], ["Si", 0.3333, 0.1667, 0.3836], ["Si", 0.5, 0.5, 0.3836], ["Si", 0.6667, 0.8333, 0.3836], ["Si", 0.5, 1.0, 0.3836], ["Si", 0.6667, 0.3333, 0.3836], ["Si", 0.8333, 0.6667, 0.3836], ["Si", 0.8333, 0.1667, 0.3836], ["C", 0.1667, 0.6667, 0.3696], ["C", 0.3333, 0.0, 0.3696], ["C", 0.1667, 0.1667, 0.3696], ["C", 0.3333, 0.5, 0.3696], ["C", 0.5, 0.8333, 0.3696], ["C", 0.5, 0.3333, 0.3696], ["C", 0.6667, 0.6667, 0.3696], ["C", 0.8333, 0.0, 0.3696], ["C", 0.6667, 0.1667, 0.3696], ["C", 0.8333, 0.5, 0.3696], ["C", 0.0, 0.8333, 0.3696], ["C", 0.0, 0.3333, 0.3696], ["H", 0.1667, 0.6667, 0.346], ["H", 0.3333, 0.0, 0.346], ["H", 0.1667, 0.1667, 0.346], ["H", 0.3333, 0.5, 0.346], ["H", 0.5, 0.8333, 0.346], ["H", 0.5, 0.3333, 0.346], ["H", 0.6667, 0.6667, 0.346], ["H", 0.8333, 0.0, 0.346], ["H", 0.6667, 0.1667, 0.346], ["H", 0.8333, 0.5, 0.346], ["H", 0.0, 0.8333, 0.346], ["H", 0.0, 0.3333, 0.346], ["Si", 0.0043, 0.5093, 0.0], ["Si", 0.1726, 0.8385, 0.9974], ["Si", 0.0033, 0.0057, 0.9978], ["Si", 0.1667, 0.3355, 0.0001], ["Si", 0.3366, 0.6707, 0.9976], ["Si", 0.3364, 0.173, 0.9979], ["Si", 0.5009, 0.5007, 0.9996], ["Si", 0.6727, 0.8367, 0.9982], ["Si", 0.4995, 0.002, 0.9983], ["Si", 0.6691, 0.3355, 0.9988], ["Si", 0.8326, 0.6679, 0.0085], ["Si", 0.8309, 0.1659, 1.0], ["C", 0.1709, 0.6728, 0.0129], ["C", 0.334, 0.0041, 0.0127], ["C", 0.1684, 0.1695, 0.0131], ["C", 0.334, 0.5023, 0.013], ["C", 0.504, 0.8365, 0.0124], ["C", 0.5029, 0.3358, 0.0134], ["C", 0.6662, 0.6683, 0.0146], ["C", 0.8368, 0.0025, 0.0132], ["C", 0.6662, 0.1678, 0.0132], ["C", 0.8353, 0.502, 0.0143], ["C", 0.0026, 0.8363, 0.0121], ["C", 0.9995, 0.3372, 0.0133], ["Si", 0.1684, 0.6682, 0.055], ["Si", 0.3336, 0.0005, 0.0548], ["Si", 0.1669, 0.1674, 0.0551], ["Si", 0.3331, 0.5001, 0.0551], ["Si", 0.5008, 0.8342, 0.0546], ["Si", 0.4998, 0.3328, 0.0551], ["Si", 0.6655, 0.6666, 0.0566], ["Si", 0.8338, 0.0008, 0.0551], ["Si", 0.6656, 0.166, 0.0551], ["Si", 0.8332, 0.4993, 0.0566], ["Si", 0.0012, 0.8345, 0.056], ["Si", 0.0001, 0.3341, 0.0554], ["C", 0.1667, 0.5, 0.0695], ["C", 0.3333, 0.8333, 0.0695], ["C", 0.1667, 1.0, 0.0695], ["C", 0.3333, 0.3333, 0.0695], ["C", 0.5, 0.6667, 0.0695], ["C", 0.5, 0.1667, 0.0695], ["C", 0.6667, 0.5, 0.0695], ["C", 0.8333, 0.8333, 0.0695], ["C", 0.6667, 1.0, 0.0695], ["C", 0.8333, 0.3333, 0.0695], ["C", 0.0, 0.6667, 0.0695], ["C", 0.0, 0.1667, 0.0695], ["Si", 0.1667, 0.5, 0.1114], ["Si", 0.3333, 0.8333, 0.1114], ["Si", 0.1667, 1.0, 0.1114], ["Si", 0.3333, 0.3333, 0.1114], ["Si", 0.5, 0.6667, 0.1114], ["Si", 0.5, 0.1667, 0.1114], ["Si", 0.6667, 0.5, 0.1114], ["Si", 0.8333, 0.8333, 0.1114], ["Si", 0.6667, 1.0, 0.1114], ["Si", 0.8333, 0.3333, 0.1114], ["Si", 0.0, 0.6667, 0.1114], ["Si", 0.0, 0.1667, 0.1114], ["C", 0.1667, 0.6667, 0.1254], ["C", 0.3333, 0.0, 0.1254], ["C", 0.1667, 0.1667, 0.1254], ["C", 0.3333, 0.5, 0.1254], ["C", 0.5, 0.8333, 0.1254], ["C", 0.5, 0.3333, 0.1254], ["C", 0.6667, 0.6667, 0.1254], ["C", 0.8333, 0.0, 0.1254], ["C", 0.6667, 0.1667, 0.1254], ["C", 0.8333, 0.5, 0.1254], ["C", 0.0, 0.8333, 0.1254], ["C", 0.0, 0.3333, 0.1254], ["Si", 0.1667, 0.6667, 0.1672], ["Si", 0.3333, 0.0, 0.1672], ["Si", 0.1667, 0.1667, 0.1672], ["Si", 0.3333, 0.5, 0.1672], ["Si", 0.5, 0.8333, 0.1672], ["Si", 0.5, 0.3333, 0.1672], ["Si", 0.6667, 0.6667, 0.1672], ["Si", 0.8333, 0.0, 0.1672], ["Si", 0.6667, 0.1667, 0.1672], ["Si", 0.8333, 0.5, 0.1672], ["Si", 0.0, 0.8333, 0.1672], ["Si", 0.0, 0.3333, 0.1672], ["C", 1.0, 0.5, 0.181], ["C", 0.1667, 0.8333, 0.181], ["C", 0.0, 0.0, 0.181], ["C", 0.1667, 0.3333, 0.181], ["C", 0.3333, 0.6667, 0.181], ["C", 0.3333, 0.1667, 0.181], ["C", 0.5, 0.5, 0.181], ["C", 0.6667, 0.8333, 0.181], ["C", 0.5, 1.0, 0.181], ["C", 0.6667, 0.3333, 0.181], ["C", 0.8333, 0.6667, 0.181], ["C", 0.8333, 0.1667, 0.181], ["Si", 1.0, 0.5, 0.2229], ["Si", 0.1667, 0.8333, 0.2229], ["Si", 0.0, 0.0, 0.2229], ["Si", 0.1667, 0.3333, 0.2229], ["Si", 0.3333, 0.6667, 0.2229], ["Si", 0.3333, 0.1667, 0.2229], ["Si", 0.5, 0.5, 0.2229], ["Si", 0.6667, 0.8333, 0.2229], ["Si", 0.5, 1.0, 0.2229], ["Si", 0.6667, 0.3333, 0.2229], ["Si", 0.8333, 0.6667, 0.2229], ["Si", 0.8333, 0.1667, 0.2229], ["C", 0.1667, 0.6667, 0.2368], ["C", 0.3333, 0.0, 0.2368], ["C", 0.1667, 0.1667, 0.2368], ["C", 0.3333, 0.5, 0.2368], ["C", 0.5, 0.8333, 0.2368], ["C", 0.5, 0.3333, 0.2368], ["C", 0.6667, 0.6667, 0.2368], ["C", 0.8333, 0.0, 0.2368], ["C", 0.6667, 0.1667, 0.2368], ["C", 0.8333, 0.5, 0.2368], ["C", 0.0, 0.8333, 0.2368], ["C", 0.0, 0.3333, 0.2368], ["H", 0.1667, 0.6667, 0.2605], ["H", 0.3333, 0.0, 0.2605], ["H", 0.1667, 0.1667, 0.2605], ["H", 0.3333, 0.5, 0.2605], ["H", 0.5, 0.8333, 0.2605], ["H", 0.5, 0.3333, 0.2605], ["H", 0.6667, 0.6667, 0.2605], ["H", 0.8333, 0.0, 0.2605], ["H", 0.6667, 0.1667, 0.2605], ["H", 0.8333, 0.5, 0.2605], ["H", 0.0, 0.8333, 0.2605], ["H", 0.0, 0.3333, 0.2605], ["Zr", 0.2332, 0.1424, 0.7328], ["O", 0.6671, 0.4001, 0.7026], ["Zr", 0.394, 0.6486, 0.7356], ["O", 0.4661, 0.8704, 0.9032], ["O", 0.3909, 0.3215, 0.7535], ["O", 0.2445, 0.5143, 0.7663], ["Pr", 0.0413, 0.8574, 0.7871], ["O", 0.9869, 0.9839, 0.8993], ["O", 0.6738, 0.3349, 0.6423], ["O", 0.2173, 0.5017, 0.7017], ["Zr", 0.8332, 0.4814, 0.6721], ["Zr", 0.7072, 0.6013, 0.8649], ["O", 0.0606, 0.2859, 0.8256], ["O", 0.8339, 0.1683, 0.9635], ["Pr", 0.2767, 0.3162, 0.797], ["Pr", 0.0025, 0.219, 0.6788], ["O", 0.8411, 0.6559, 0.6456], ["O", 0.3719, 0.5501, 0.8214], ["O", 0.8884, 0.3478, 0.701], ["Zr", 0.3882, 0.9393, 0.7338], ["O", 0.2301, 0.7314, 0.727], ["Zr", 0.5728, 0.9319, 0.8616], ["O", 0.0007, 0.5147, 0.9635], ["Pr", 0.8755, 0.3088, 0.8052], ["O", 0.5018, 0.5786, 0.7091], ["O", 0.4015, 0.1854, 0.8146], ["Pr", 0.6527, 0.5317, 0.7438], ["O", 0.1613, 0.8283, 0.9006], ["O", 0.2845, 0.0019, 0.7644], ["O", 0.3389, 0.6746, 0.9619], ["Zr", 0.4072, 0.1928, 0.8599], ["O", 0.2997, 0.2815, 0.6949], ["O", 0.8698, 0.7652, 0.749], ["O", 0.015, 0.0033, 0.9619], ["O", 0.9017, 0.6235, 0.868], ["O", 0.2651, 0.9994, 0.7058], ["O", 0.4956, 0.8478, 0.821], ["O", 0.756, 0.0998, 0.8513], ["O", 0.4499, 0.0285, 0.8505], ["O", 0.9909, 0.0153, 0.6438], ["Zr", 0.6268, 0.9646, 0.6726], ["O", 0.5756, 0.0896, 0.7673], ["O", 0.3503, 0.6432, 0.6436], ["O", 0.6607, 0.8403, 0.6449], ["O", 0.3022, 0.1438, 0.6397], ["O", 0.4933, 0.9998, 0.6444], ["Pr", 0.2236, 0.439, 0.8673], ["O", 0.0411, 0.3097, 0.9046], ["O", 0.3854, 0.8096, 0.7707], ["O", 0.368, 0.4409, 0.9073], ["O", 0.5673, 0.6942, 0.7654], ["Zr", 0.3474, 0.9367, 0.928], ["O", 0.0024, 0.4981, 0.6447], ["Pr", 0.8485, 0.9809, 0.7499], ["Zr", 0.2596, 0.6509, 0.8039], ["O", 0.2298, 0.2126, 0.8613], ["O", 0.3412, 0.1881, 0.9619], ["Pr", 0.4659, 0.2087, 0.6737], ["O", 0.7052, 0.6298, 0.911], ["O", 0.6525, 0.7787, 0.8604], ["Pr", 0.953, 0.0456, 0.8509], ["O", 0.4962, 0.4746, 0.6432], ["Pr", 0.5102, 0.6851, 0.9295], ["Zr", 0.1092, 0.7637, 0.8583], ["O", 0.8877, 0.2272, 0.7591], ["O", 0.983, 0.6448, 0.6967], ["O", 0.1803, 0.3446, 0.6432], ["O", 0.2258, 0.8308, 0.8141], ["O", 0.036, 0.8863, 0.8381], ["Pr", 0.035, 0.5133, 0.7396], ["O", 0.1733, 0.8469, 0.9608], ["O", 0.5517, 0.0953, 0.7064], ["O", 0.6743, 0.594, 0.8203], ["O", 0.486, 0.0012, 0.9623], ["O", 0.3819, 0.1243, 0.9061], ["O", 0.6875, 0.3504, 0.9633], ["Pr", 0.0166, 0.8738, 0.6781], ["O", 0.8074, 0.145, 0.645], ["O", 0.1856, 0.6255, 0.8504], ["O", 0.771, 0.0482, 0.706], ["Pr", 0.9448, 0.8034, 0.9289], ["O", 0.8132, 0.9118, 0.803], ["Zr", 0.4223, 0.0039, 0.8013], ["Zr", 0.7251, 0.2313, 0.7323], ["Pr", 0.5477, 0.3733, 0.9286], ["O", 0.5781, 0.3835, 0.8716], ["O", 0.6882, 0.8232, 0.9631], ["Pr", 0.1778, 0.1833, 0.9236], ["O", 0.0329, 0.0589, 0.7119], ["O", 0.777, 0.4039, 0.7585], ["O", 0.0413, 0.5509, 0.7933], ["O", 0.097, 0.0968, 0.7703], ["O", 0.5112, 0.5108, 0.964], ["O", 0.1478, 0.3289, 0.9632], ["Pr", 0.2187, 0.7035, 0.6743], ["Zr", 0.9836, 0.3402, 0.9438], ["O", 0.1606, 0.8373, 0.6433], ["Zr", 0.3624, 0.4734, 0.6742], ["Zr", 0.6156, 0.7387, 0.8096], ["O", 0.4676, 0.8217, 0.7029]]}, "definitions": "The barrier for holes is the channel's valence edge less the insulator's, and that for electrons is the insulator's conduction edge less the channel's. By our own rule, the glass's valence edge passes over one filled level for every 20 anions, which in oxides usually puts it 0.2 to 0.7 eV under the highest, and with nitrogen can put it further. Its conduction edge passes over up to as many empty levels that are spread over fewer than ten atoms.", "run_times": ["r²SCAN and HSE06 on the channel's crystal in our DFT code (8 atoms): 8 s on 16 vCPUs (Intel Xeon).", "melt, quench and vibrations of the glass with PET-MAD, 6 runs (99 atoms): 1,091 to 2,233 s each on 4 vCPUs (AMD EPYC, Intel Xeon).", "r²SCAN relaxation of the glass in our DFT code, 6 runs (99 atoms): 152 to 2,165 s each on 16 vCPUs (AMD EPYC, Intel Xeon).", "levels of the glass in our DFT code, once with HSE06 and twice with dielectric-dependent PBE0, 6 runs (99 atoms): 219 to 411 s each on 16 vCPUs (AMD EPYC, Intel Xeon).", "melt and quench of the insulator on the channel with PET-MAD, 10 runs (268 atoms): 625 to 1,461 s each on 16 vCPUs (AMD EPYC, Intel Xeon).", "r²SCAN relaxation of the stack in our DFT code, 10 runs (364 atoms): 320 to 1,356 s each on 16 vCPUs (AMD EPYC, Intel Xeon)."]}